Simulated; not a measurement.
{"formula": "KLiRuF6", "space_group": "P312", "property": "band gap and magnetic moments under pressure", "method": {"name": "r²SCAN, from cells of slightly less and more volume with the shape and atoms relaxed, at 0 K", "program": "dft", "known_error": "In our tests of r²SCAN on nine mostly stiff crystals without moments, the gap's dE/d ln V was on average 1.0 eV from the measured one and its dE/dP 7 meV per GPa, though a soft crystal's error per GPa can be many times that, and those tests say nothing of a magnet's slopes."}, "notes": ["The remaining notes are on the crystal's structure and ground state.", "r²SCAN can choose the wrong magnetic order, or give one to a crystal that really has none."], "caution": "Some of these results are doubtful; see the notes after them.", "structure": {"cell": {"a": 5.243, "c": 5.748}, "sites": [["K", "1a", 0, 0, 0], ["Li", "1d", "1/3", "2/3", 0.5], ["Ru", "1f", "2/3", "1/3", 0.5], ["F", "6l", 0.373, 0.014, 0.6844]], "relaxed_in": "r²SCAN", "starting_structure": "a calculated one from the Alexandria database"}, "values": {"gap_slope_with_pressure_meV_per_GPa": -8.4, "gap_slope_with_log_volume_eV": 0.25, "least_direct_gap_slope_with_log_volume_eV": 0.25, "log_moment_slope_with_log_volume": 0.01, "hydrostatic_bulk_modulus_GPa": 30.0}, "ground_state": {"method": "r²SCAN", "program": "dft", "energy_above_hull_meV_per_atom": 20, "band_gap_eV": 0.69, "magnetic_order": "ferromagnetic", "kind_of_order_is_decided_in_this_method": false}, "notes_on_the_results": {"notes": ["Those differ slightly, which adds to the error of any difference between the runs, and can by itself fail a check.", "With 2% less and more volume (steps of 0.02 in ln V), and the shape and atoms relaxed, in the same magnetic order, the pressure changes by +0.63 and −0.57 GPa, which is a bulk modulus of 30.0 GPa. Each 1% of volume changes a by 0.27% and c by 0.46%.", "The r²SCAN gap changes by −6 meV when squeezed and by +4 meV when stretched, so dE/d ln V is 0.25 eV and dE/dP is −8.4 meV per GPa.", "The gap stays direct, so the least direct gap has nearly the same slope.", "The integral of the spin density's size, which is 0.23 μB per atom, changes by −0.02% when squeezed and by +0.02% when stretched, so d ln m/d ln V is 0.01. The net moment doesn't change.", "Its elastic constants didn't settle whether the structure is mechanically stable, and these results are for it with its symmetry kept.", "A slope of under 1 eV in the volume is within the method's error, so even its sign is unsure.", "The remaining notes are on the crystal's structure and ground state.", "The magnetic order is undecided, since the lowest states are too close to rank with confidence.", "Without a U, the gap in r²SCAN of a compound with moments on an open d shell can be several times too narrow.", "The ground state leaves out spin–orbit coupling, which is strong on Ru, and can change or remove the moments, and with them the order and any gap."]}, "run_times": {"this_property": ["r²SCAN relaxation in a fixed cell, 6 runs (9 atoms, 7×7×7 k-mesh, spin-polarised): from 5 s (1 step) to 8 s (3 steps) on 16 vCPUs (AMD EPYC), summing to 41 s.", "r²SCAN relaxation in a fixed cell (9 atoms, 7×7×7 k-mesh, spin-polarised, 3 steps): 30 s on 16 vCPUs (Intel Xeon).", "r²SCAN single point with band energies, 3 runs (9 atoms, 7×7×7 k-mesh, bands at 44 k-points, spin-polarised): 5 to 18 s each on 16 vCPUs, summing to 41 s.", "Together these used 30 vCPU-minutes."]}}